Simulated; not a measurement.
{"series": "Crystals of M(C16H20)(BH4)2 (C16H20 is CC(C)(c1ccc[cH-]1)C(C)(C)c1ccc[cH-]1; BH4 is [BH4-])", "what_changes": "the metal M, or the crystal's form", "about": "These values are gathered from the members' own records, and the series may have further members that aren't given here. A pair of members is compared in the methods that have both. The methods disagree on it if two put it in opposite orders, each by more than any stated margin, and it's otherwise too close to tell if one is within that margin. Signs are counted likewise. A percentage is null where the mean size is within the margin. Agreement between methods doesn't show that they're right.", "quantities": [{"quantity": "the static energy of sublimation, in kJ/mol", "methods_and_checks": ["Plane-wave PAW DFT in VASP 6.6.1, at 520 eV, without spin–orbit coupling. rev-vdW-DF2 relaxed the crystal, with its cell and in its starting symmetry unless a mode at Γ proved clearly unstable, and the free molecule. r²SCAN-D4, r²SCAN+rVV10 and, in all but the dearest crystals, PBE0-D4 are single points on those structures. The compound is taken to stay this crystal and to evaporate whole: melting, other crystal forms, the loss of a ligand and decomposition weren't calculated, so a value doesn't show that it can be sublimed. In a check against measurements, rev-vdW-DF2 met our marks for enthalpies and temperatures, but missed our mark for changes between like compounds. They're mostly halides, carbonyls, cyclopentadienyls and β-diketonates, with no amide or alkoxide. Some vibrations, single points and gases' shapes were redone after its first scores. On 69 measured crystals the enthalpy's mean error was 13% in rev-vdW-DF2, 13% in r²SCAN-D4, 19% in r²SCAN+rVV10 and 11% in PBE0-D4, with biases of +8%, +3%, +17% and +3%. Part of that is the measurements', as two of one compound differ by 13% on average, in the 39 that have several. In rev-vdW-DF2 the change between 92 like pairs was off by 14 kJ/mol (81% of its mean size), with the right sign in 40 of the 53 changes of 10 kJ/mol or more. On 29, the kelvins at which a measured pressure is reached were off by 8%, 12%, 8% and 12%, in that order of methods, and the pressures by a mean 1.0, 1.6, 1.0 and 1.7 powers of ten. For the 16 metal-organics, hypothetical packings included, log10 of the calculated pressure over the measured one averaged +1.2, +1.9, +0.1 and +2.4, and 9 M(acac)3's entropies of sublimation were 12 to 20% too high, which r²SCAN+rVV10's high enthalpies offset. Hypothetical packings were off by 24% in 25 enthalpies and 15% in 6 temperatures, in rev-vdW-DF2. The worst temperature, ZrBr4's, was off by -44%."], "members": [{"member": "Zr(C16H20)(BH4)2 in P-1, COD 2010741", "rev-vdW-DF2": 135.3, "r²SCAN-D4": 113.6, "r²SCAN+rVV10": 134.0, "PBE0-D4": 112.3}, {"member": "Hf(C16H20)(BH4)2 in P-1, hypothetical, packed as its analogue in COD 2010741", "rev-vdW-DF2": 135.4, "r²SCAN-D4": 113.4, "r²SCAN+rVV10": 134.2, "PBE0-D4": 112.3}], "agreement": {"margin": 2.0, "all methods": {"on_each_member's_sign": {"agree": 2, "disagree": 0}, "on_each_pair's_order": {"agree": 0, "disagree": 0, "too_close_to_tell": 1}}, "r²SCAN-D4 against rev-vdW-DF2": {"on_each_member's_sign": {"agree": 2, "disagree": 0}, "on_each_pair's_order": {"agree": 0, "disagree": 0, "too_close_to_tell": 1}, "mean_difference": -21.9, "mean_absolute_difference_as_percent_of_the_mean_size": 16.1, "mean_absolute_difference_in_changes_between_members_as_percent_of_their_mean_size": null}, "r²SCAN+rVV10 against rev-vdW-DF2": {"on_each_member's_sign": {"agree": 2, "disagree": 0}, "on_each_pair's_order": {"agree": 0, "disagree": 0, "too_close_to_tell": 1}, "mean_difference": -1.25, "mean_absolute_difference_as_percent_of_the_mean_size": 0.9, "mean_absolute_difference_in_changes_between_members_as_percent_of_their_mean_size": null}, "PBE0-D4 against rev-vdW-DF2": {"on_each_member's_sign": {"agree": 2, "disagree": 0}, "on_each_pair's_order": {"agree": 0, "disagree": 0, "too_close_to_tell": 1}, "mean_difference": -23.1, "mean_absolute_difference_as_percent_of_the_mean_size": 17.0, "mean_absolute_difference_in_changes_between_members_as_percent_of_their_mean_size": null}}}]}